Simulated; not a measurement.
{"formula": "TiAu6In", "space_group": "C2/m", "property": "relaxed structure and formation energy", "method": {"name": "r²SCAN", "program": "our DFT code", "known_error": "On alloys and other crystals with few anions or none in our tests, it missed measured formation enthalpies by 0.05 eV per atom and volumes by 1.5% on average. Its competing phases and elements may have used any of our builds. Put on one zero, their energies agreed within 0.13 meV per atom in nine of ten, but about one magnetic run in fifty ended in another state."}, "notes": ["A learned potential took the relaxation's first steps, and DFT finished it. No distortion of lower symmetry was looked for, except any that an order of spins or orbitals brings, so the crystal may be unstable against one.", "The values with spin–orbit coupling rest on a further run, with no atom moved. All the others leave it out. In our tests on six compounds, our DFT code and VASP differed by 0.01 eV per atom on average in the coupling's effect on the formation energy.", "The hull is built from a list of measured and predicted phases of these elements, in the same method. Most of those were relaxed by a learned potential and then loosely by DFT, which in a few left the potential's cell as it was.", "In our tests the cohesive energies of 22 transition metals missed by 0.4 eV per atom on average, and a compound carries its elements' errors in proportion.", "The states at the Fermi level are averaged over about 0.1 eV.", "A label such as Au1 counts that element's sites, in the structure's order.", "The formation energy is relative to ω-Ti (lower in r²SCAN than its usual form), fcc Au and tetragonal In.", "Our list of phases has no other structure of this formula, so none was compared."], "values": {"formation_energy_eV_per_atom": -0.232, "energy_above_hull_meV_per_atom": 29, "cohesive_energy_eV_per_atom": 3.68, "band_gap_eV": 0.0, "states_at_fermi_level_per_eV_per_atom": 0.27, "unenhanced_sommerfeld_coefficient_mJ_per_K2_per_mol_of_atoms": 0.65, "density_g_per_cm3": 15.82, "volume_Å3_per_atom": 17.64, "magnetic_order": "none", "formation_energy_with_spin_orbit_eV_per_atom": -0.248, "band_gap_with_spin_orbit_eV": 0.0, "states_at_fermi_level_with_spin_orbit_per_eV_per_atom": 0.27, "dimensions_of_bonding": 3, "is_polar": false, "nearest_neighbours_Å": {"Au–Au": 2.84, "Ti–Au": 2.86, "Au–In": 2.91}, "neighbours": {"Ti": "12 Au at 2.86 to 2.90 Å [cuboctahedron]", "Au1": "1 Ti at 2.86 Å, 8 Au at 2.87 to 3.07 Å and 3 In (1 at 2.91 and 2 at 2.96 Å) [cuboctahedron]", "Au2": "8 Au at 2.84 to 2.97 Å, 3 Ti (1 at 2.87 and 2 at 2.90 Å) and 1 In at 3.02 Å [cuboctahedron]", "Au3": "8 Au at 2.85 to 3.07 Å, 2 Ti at 2.88 Å and 2 In at 2.97 Å [cuboctahedron]", "In": "12 Au at 2.91 to 3.02 Å [cuboctahedron]"}, "lowest_mixture_of_other_formulas": [{"formula": "TiAu4", "space_group": "I4/m", "share_of_atoms": 0.625, "formation_energy_eV_per_atom": -0.305, "structure_is_from": "the Materials Project"}, {"formula": "Au10In3", "space_group": "P6_3/m", "share_of_atoms": 0.232, "formation_energy_eV_per_atom": -0.131, "structure_is_from": "the Materials Project"}, {"formula": "AuIn", "space_group": "Cmcm", "share_of_atoms": 0.143, "formation_energy_eV_per_atom": -0.28, "structure_is_from": "our own calculations"}], "energy_above_that_mixture_meV_per_atom": 29}, "structure": {"cell": {"a": 9.158, "b": 4.135, "c": 8.265, "beta": 115.58}, "sites": [["Ti", "2a", 0, 0, 0], ["Au", "4i", 0.2445, 0, 0.3626], ["Au", "4i", 0.2546, 0, 0.8847], ["Au", "4i", 0.4969, 0, 0.7557], ["In", "2c", 0, 0, 0.5]], "relaxed_in": "r²SCAN", "before_relaxation": {"source": "a calculated one from the Alexandria database", "space_group": "C2/m", "cell": {"a": 9.227, "b": 4.182, "c": 8.375, "beta": 116.01}, "sites": [["Ti", "2a", 0, 0, 0], ["Au", "4i", 0.2445, 0, 0.363], ["Au", "4i", 0.2548, 0, 0.8845], ["Au", "4i", 0.4973, 0, 0.7562], ["In", "2c", 0, 0, 0.5]]}}, "notes_on_the_results": {"notes": ["No lower state came from starting with parallel or opposed spins. The first, coarse run had moments, which died in the relaxation."]}, "run_times": {"relaxation_and_ground_state": ["The learned potential PET-MAD, first guess at the structure, which DFT may not use (8 atoms): 11 s on 4 vCPUs (AMD EPYC).", "Our DFT code, r²SCAN single point, 7 runs (8 atoms): from 14 s (240 k-points, light settings) to 33 s (240 k-points, spin-polarised, light settings) on 4 vCPUs (Intel Xeon), summing to 2.6 min.", "Our DFT code, r²SCAN single point, 5 runs: from 16 s (8 atoms, 720 k-points) to 43 s (16 atoms, 120 k-points, spin-polarised, light settings) on 16 vCPUs (Intel Xeon), summing to 2.6 min.", "Our DFT code, r²SCAN relaxation, 2 runs (8 atoms, 288 k-points, spin-polarised, 5 steps): 27 to 50 s each on 16 vCPUs (Intel Xeon).", "Our DFT code, r²SCAN single point with band energies (8 atoms, 375 k-points, bands at 432 k-points): 22 s on 16 vCPUs (Intel Xeon).", "Our DFT code, r²SCAN single point with density of states (8 atoms, 196 k-points, 1,568-point k-mesh for the density of states): 14 s on 16 vCPUs (Intel Xeon).", "Our DFT code, r²SCAN+SOC single point with density of states (8 atoms, 196 k-points, 1,568-point k-mesh for the density of states): 76 s on 16 vCPUs (Intel Xeon).", "Together these used 1.7 vCPU-hours."]}}